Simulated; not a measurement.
{"formula": "YRh4ZnIn2", "space_group": "P4/mmm", "property": "surface energy and work function", "of": {"face": "(0 0 1)", "termination": "half a plane of ZnIn, with 2 Rh at 1.50 Å beneath it as cut"}, "method": {"name": "r²SCAN on a slab", "program": "dft", "known_error": "In our r²SCAN tests, work functions were 0.2 eV too low on average and up to 0.7 (37 faces of 16 crystals), and five elements' mean surface energies within 21% of measurement; compounds' are untested."}, "notes": ["The surface stress is rough: in our test on one face of a metal, it went from 0.8 to 1.9 N/m with the mesh and the thickness.", "The cut leaves half of one plane on each side, and a face that ends in a whole plane can have very different values.", "The slab is bare and stoichiometric. A learned potential (PET-OMat) chose its cut and starting positions, from which r²SCAN relaxed it. A reconstruction may have been missed, and no other thickness was tried."], "structure": {"cell": {"a": 4.506, "c": 6.458}, "sites": [["Y", "1a", 0, 0, 0], ["Rh", "4i", 0, 0.5, 0.2682], ["Zn", "1d", 0.5, 0.5, 0.5], ["In", "1b", 0, 0, 0.5], ["In", "1c", 0.5, 0.5, 0]], "relaxed_in": "r²SCAN", "starting_structure": "a calculated one from the Open Quantum Materials Database", "slab": {"atoms": 32, "thickness_A": 12.9, "surface_cell": {"a": 4.51, "b": 9.01, "gamma": 90.0}}}, "values": {"surface_energy_J_per_m2": 1.94, "work_function_eV": 4.15, "tensile_surface_stress_averaged_over_directions_N_per_m": 1.3, "outer_atoms_move_out_from_slab_middle_A": {"Zn": -0.38, "In": 0.01}}, "ground_state": {"method": "r²SCAN", "program": "dft", "energy_above_hull_meV_per_atom": 0, "magnetic_order": "none"}, "notes_on_the_results": {"notes": ["The cut breaks 19.7 Rh–In (2.71 Å), 19.7 Rh–Zn (2.71 Å), 14.8 Zn–In (3.19 to 3.23 Å), 9.8 Rh–Rh (2.99 Å) and 4.9 Y–In (3.23 Å) bonds per nm², for the two new faces together.", "Another cut of this face gives 2.07 J/m², as the mean of its two sides.", "Another cut of this face gives 1.88 J/m², as the mean of its two sides."]}, "run_times": {"this_property": ["The learned potential PET-OMat, first guess at the structure, which DFT may not use (8 atoms): 10 s on 4 vCPUs (AMD EPYC).", "The learned potential PET-OMat, screening and relaxations of candidate slabs, 3 runs (at most 112 atoms): from 34 s (1 face) to 2.7 min (13 faces) on 16 vCPUs (AMD EPYC), summing to 4.0 min.", "r²SCAN relaxation in a fixed cell, 6 runs (cell with vacuum): from 26 s (24 atoms, 48 k-points, 4 steps) to 71 s (48 atoms, 20 k-points, 5 steps) on 16 vCPUs, summing to 4.2 min.", "r²SCAN single point, 8 runs: from 16 s (16 atoms, 891 k-points) to 2.5 min (48 atoms, 42 k-points, cell with vacuum) on 16 vCPUs, summing to 6.6 min.", "r²SCAN single point, 4 runs: from 32 s (8 atoms, 1,620 k-points) to 79 s (8 atoms, 1,512 k-points) on 4 vCPUs (Intel Xeon), summing to 3.1 min.", "Together these used 4.2 vCPU-hours.", "These runs were for 6 cuts of its faces together."]}}